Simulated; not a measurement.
{"formula": "CsRb3Zn2H8", "space_group": "P-3m1", "property": "Bader charges", "method": {"name": "r²SCAN, with Bader's analysis of the density", "program": "our DFT code", "known_error": "In our tests on over 100 crystals, our DFT code's and VASP's mean charges of an element differed by 0.01 e in the median, and by about 0.3 e at most, in perchlorates, where our DFT code's match a calculation with all the electrons."}, "notes": ["A Bader charge is not an oxidation state: in a salt it's usually smaller, and in an alloy it also counts how the atoms share the space.", "Our own script averages the atoms' charges, and gives any maximum of the density on a bond between two like atoms of a non-metal or metalloid to those atoms.", "The remaining notes are on the crystal's structure and ground state.", "The gap in r²SCAN is typically 20 to 30% too narrow, by our tests."], "structure": {"cell": {"a": 5.943, "c": 9.827}, "sites": [["Cs", "1a", 0, 0, 0], ["Rb", "1b", 0, 0, 0.5], ["Rb", "2d", "1/3", "2/3", 0.2752], ["Zn", "2d", "1/3", "2/3", 0.7122], ["H", "2d", "1/3", "2/3", 0.5463], ["H", "6i", 0.1819, 0.8181, 0.7645]], "relaxed_in": "r²SCAN", "starting_structure": "a calculated one from the Alexandria database"}, "values": {"mean_charges_e": {"Cs": 0.81, "Rb": 0.82, "Zn": 0.59, "H": -0.56}, "mean_basin_volumes_Å3": {"Cs": 40.9, "Rb": 29.9, "Zn": 18.1, "H": 14.2}}, "ground_state": {"method": "r²SCAN", "program": "our DFT code", "energy_above_hull_meV_per_atom": 52, "magnetic_order": "none"}, "notes_on_the_results": {"notes": ["The basins leave out 7% of the cell, where the density is under 0.001 electrons per bohr³."]}, "run_times": {"this_property": ["Our DFT code, r²SCAN single point with Bader charges (14 atoms, 196 k-points): 18 s on 4 vCPUs (Intel Xeon)."]}}